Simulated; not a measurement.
{"material": "amorphous Ti₇₉Zn₂₁ oxide", "family": "optical oxide films and glasses", "design": {"base": "Ti", "second": "Zn", "second_percent": 21, "third": null, "third_percent": 0, "fourth": null, "fourth_percent": 0}, "nominal_atomic_percent": {"O": 64.16, "Ti": 28.32, "Zn": 7.53}, "method": "One cell of this glass, which learned potentials quenched from the melt and DFT then relaxed. One cell's values scatter about the glass's. Springs kept the hot anions from pairing. So fast a quench leaves more disorder than a real glass has, and the composition may really crystallise or unmix. VASP then calculated the cells in r²SCAN+rVV10 at one k-point, without spin. A cell counts as relaxed if no force is over 0.15 eV/Å. A learned potential proposes how the ions follow a strain or a field, and directions in which it slides are pinned. That can leave one cell's modulus a fifth too high. The moduli are Voigt's averages, an upper bound. Neighbours are counted within 1.32 times the cation's usual distance to its three nearest anions, and their means are over the cations. The mean bond length averages each kind of bond's median. The formation energy is from the elements' crystals and molecules, whose runs had their own cutoff and k-meshes, with no correction. The electrons' responses are plain r²SCAN's. The spectrum is of independent electrons on a finer mesh, with the empty bands raised by HSE06's shift. Tauc's line is fitted where α is 30,000 to 200,000 per cm, and no gap is given where it ends well below the cells' lowest transitions. The index is at 633 nm, from ε∞ in a finite field, with that spectrum's dispersion.", "check_against_measurements": {"summary": "Against measurements on dense films and bulk glasses of oxides and oxynitrides, this method's mean error, and its root-mean-square error in a change, were: density 1% low and 5% (45 cases); Young's modulus 18% low and 21% (29 cases); index 1% high and 3% (34 cases); dielectric constant κ 3% low and 37% (76 cases); Tauc gap 13% low and 23% (31 cases, and 1 with no value). Over amorphous materials of all sorts, they were 1% high and 2% for 50 bond lengths, and 1% high and 13% for 53 coordination numbers. No formation energy or thermal conductivity was compared.", "properties": {"density": {"bar": "met", "least_change_taken_as_resolved": "12%"}, "Young's modulus": {"bar": "missed, with an error in a change of 21% (23% among films), against a bar of 11% and 64% for predicting no change", "least_change_taken_as_resolved": "26%"}, "refractive index": {"bar": "missed, with an error in a change of 4.1% among films, against a bar of 3.5% and 19% for predicting no change", "least_change_taken_as_resolved": "7%"}, "dielectric constant κ": {"bar": "missed, with an error in a change of 37% (45% among films), against a bar of 15% and 90% for predicting no change", "least_change_taken_as_resolved": "57%"}, "Tauc gap": {"bar": "missed, with an error in a change of 23%, against a bar of 9% and 39% for predicting no change", "least_change_taken_as_resolved": "26%"}, "mean bond length": {"bar": "missed, with an error in a change of 2.7% among films, against a bar of 2% and 22% for predicting no change", "least_change_taken_as_resolved": "4%"}, "mean coordination number": {"bar": "missed, with an error in a change of 13% (15% among films), against a bar of 10% and 69% for predicting no change", "least_change_taken_as_resolved": "17%"}}}, "atoms_in_the_cell": {"O": 63, "Ti": 28, "Zn": 7}, "density_g_per_cm3": 4.157, "youngs_modulus_gpa": 114.09, "mean_coordination": 5.343, "mean_bond_length_angstrom": 1.944, "formation_energy_ev_per_atom": -3.062, "bulk_modulus_gpa": 113.494, "shear_modulus_gpa": 42.812, "failures": [], "structure_from_the_learned_potential": {"cubic_cell_side_angstrom": 10.38, "positions_angstrom": {"O": [[1.373, 2.55, 1.718], [3.24, 9.812, 2.579], [5.421, 6.79, 3.818], [9.079, 1.625, 3.085], [3.713, 1.461, 8.699], [0.372, 7.068, 2.483], [1.426, 4.256, 7.354], [3.95, 9.372, 9.254], [5.26, 0.654, 0.557], [3.828, 4.473, 8.037], [6.682, 9.166, 9.297], [6.385, 1.772, 2.365], [4.854, 3.787, 4.448], [0.662, 9.871, 2.416], [2.619, 6.626, 3.57], [2.466, 10.243, 6.916], [8.7, 0.574, 7.542], [4.415, 5.063, 1.933], [9.562, 9.945, 4.906], [3.661, 1.993, 2.252], [9.013, 7.841, 7.229], [6.828, 6.498, 1.435], [9.951, 2.822, 5.694], [1.842, 1.384, 4.1], [1.066, 1.62, 8.403], [6.299, 9.7, 3.572], [2.224, 7.848, 1.048], [8.138, 6.885, 3.678], [4.659, 0.991, 4.304], [3.678, 7.5, 7.568], [6.255, 3.474, 6.968], [7.501, 3.998, 3.799], [0.184, 5.432, 5.09], [9.134, 0.317, 10.183], [9.7, 2.884, 10.312], [1.816, 5.101, 1.48], [5.285, 8.688, 1.651], [1.363, 7.126, 6.8], [9.684, 5.551, 0.485], [6.292, 6.843, 7.141], [8.288, 5.15, 6.118], [3.362, 2.663, 6.214], [0.943, 9.115, 8.591], [4.388, 8.953, 5.542], [1.71, 8.786, 4.67], [7.05, 9.039, 5.849], [4.867, 3.501, 0.241], [9.637, 5.528, 8.258], [1.602, 6.409, 9.217], [7.38, 3.855, 0.633], [2.409, 3.483, 9.96], [4.816, 6.541, 9.968], [5.752, 0.586, 7.21], [2.497, 4.071, 3.673], [7.201, 1.426, 5.395], [2.04, 0.372, 0.256], [6.691, 1.763, 9.192], [3.818, 5.656, 5.807], [9.467, 7.863, 9.906], [8.77, 3.081, 8.05], [8.133, 8.833, 1.781], [7.237, 5.479, 9.169], [9.871, 4.608, 2.891]], "Ti": [[4.972, 0.161, 2.424], [1.071, 6.463, 0.659], [6.226, 2.404, 0.538], [1.781, 8.424, 2.917], [0.245, 7.511, 8.303], [1.945, 0.841, 2.017], [2.617, 8.675, 6.241], [2.7, 5.997, 7.622], [8.264, 9.145, 10.295], [7.92, 6.227, 7.535], [5.854, 5.344, 0.421], [7.189, 2.003, 7.306], [10.11, 4.268, 6.635], [3.332, 2.334, 4.329], [4.092, 5.405, 3.692], [8.642, 9.506, 6.383], [3.027, 3.58, 1.289], [5.231, 0.347, 9.067], [2.282, 0.03, 8.891], [8.798, 4.471, 9.726], [1.16, 5.384, 3.482], [6.487, 7.914, 2.772], [2.584, 2.974, 8.282], [8.713, 5.299, 4.244], [7.466, 2.233, 3.759], [9.699, 1.609, 8.965], [5.671, 10.266, 5.44], [4.622, 4.006, 6.322]], "Zn": [[8.842, 6.788, 1.757], [3.947, 8.103, 0.428], [9.889, 2.975, 1.855], [0.127, 1.247, 4.863], [5.194, 7.204, 5.687], [5.42, 7.784, 8.583], [9.178, 9.969, 2.955]]}}, "structure_relaxed_by_dft": {"cubic_cell_side_angstrom": 10.387, "positions_angstrom": {"O": [[1.394, 2.54, 1.729], [3.25, 9.812, 2.586], [5.413, 6.817, 3.8], [9.091, 1.636, 3.086], [3.697, 1.456, 8.674], [0.384, 7.06, 2.474], [1.419, 4.256, 7.357], [3.94, 9.393, 9.244], [5.245, 0.676, 0.542], [3.814, 4.476, 8.042], [6.625, 9.203, 9.266], [6.403, 1.771, 2.346], [4.868, 3.782, 4.46], [0.669, 9.858, 2.41], [2.626, 6.608, 3.573], [2.373, 10.208, 6.939], [8.719, 0.594, 7.536], [4.433, 5.044, 1.942], [9.567, 9.959, 4.891], [3.676, 1.981, 2.264], [9.051, 7.841, 7.18], [6.828, 6.512, 1.432], [9.94, 2.833, 5.685], [1.852, 1.367, 4.111], [1.052, 1.615, 8.429], [6.296, 9.704, 3.576], [2.266, 7.815, 1.071], [8.145, 6.889, 3.686], [4.677, 1.002, 4.311], [3.667, 7.486, 7.587], [6.264, 3.498, 6.976], [7.51, 4.009, 3.801], [0.186, 5.445, 5.111], [9.117, 0.311, 10.185], [9.697, 2.899, 10.33], [1.841, 5.059, 1.514], [5.312, 8.729, 1.618], [1.354, 7.14, 6.836], [9.71, 5.587, 0.483], [6.314, 6.861, 7.132], [8.301, 5.158, 6.132], [3.365, 2.67, 6.227], [0.936, 9.083, 8.711], [4.399, 8.977, 5.593], [1.73, 8.751, 4.668], [7.071, 9.07, 5.872], [4.885, 3.5, 0.233], [9.646, 5.539, 8.27], [1.587, 6.387, 9.245], [7.384, 3.875, 0.625], [2.424, 3.469, 9.962], [4.818, 6.54, 9.974], [5.755, 0.626, 7.203], [2.502, 4.067, 3.725], [7.22, 1.452, 5.394], [2.064, 0.377, 0.27], [6.711, 1.757, 9.193], [3.859, 5.675, 5.804], [9.304, 7.877, 9.808], [8.781, 3.105, 8.064], [8.145, 8.827, 1.782], [7.249, 5.495, 9.175], [9.894, 4.601, 2.923]], "Ti": [[4.965, 0.185, 2.413], [1.117, 6.418, 0.691], [6.249, 2.405, 0.528], [1.789, 8.415, 2.909], [0.218, 7.506, 8.335], [1.948, 0.829, 2.031], [2.613, 8.657, 6.248], [2.683, 5.99, 7.657], [8.189, 9.172, 10.297], [7.935, 6.252, 7.545], [5.86, 5.344, 0.421], [7.203, 2.016, 7.293], [10.104, 4.266, 6.644], [3.339, 2.331, 4.345], [4.108, 5.41, 3.696], [8.678, 9.518, 6.381], [3.048, 3.557, 1.269], [5.232, 0.359, 9.057], [2.264, 0.014, 8.911], [8.811, 4.486, 9.73], [1.174, 5.368, 3.523], [6.484, 7.939, 2.75], [2.584, 2.954, 8.262], [8.716, 5.306, 4.26], [7.471, 2.242, 3.75], [9.691, 1.61, 8.98], [5.689, 10.279, 5.442], [4.635, 4.024, 6.324]], "Zn": [[8.847, 6.792, 1.765], [3.968, 8.13, 0.407], [9.922, 2.99, 1.861], [0.106, 1.271, 4.816], [5.217, 7.227, 5.674], [5.412, 7.773, 8.571], [9.186, 9.969, 2.945]]}}, "run_times": ["melt and quench on the learned potential PET-MAD-S 1.6 (with VASP's single points, to correct its pressure), 6 runs (98 to 100 atoms): 6,895 to 12,760 s each on 4 vCPUs (AMD EPYC).", "r²SCAN+rVV10 relaxation in VASP, 6 runs (98 to 100 atoms): 2,086 to 17,630 s each on 16 vCPUs (AMD EPYC, Intel Xeon).", "r²SCAN response to a field in VASP, 4 runs (98 to 100 atoms): 967 to 3,424 s each on 16 vCPUs (AMD EPYC, Intel Xeon).", "r²SCAN+rVV10 force constants in VASP, 4 runs (98 to 100 atoms): 1,879 to 5,749 s each on 16 vCPUs (AMD EPYC, Intel Xeon).", "r²SCAN+rVV10 elastic constants in VASP, with no result: 5,291 s on 16 vCPUs (AMD EPYC).", "HSE06 levels in VASP, 4 runs (98 to 100 atoms): 270 to 951 s each on 16 vCPUs (AMD EPYC).", "r²SCAN optical spectrum in VASP, 4 runs (98 to 100 atoms): 740 to 1,263 s each on 16 vCPUs (AMD EPYC).", "r²SCAN+rVV10 elastic constants in VASP, 4 runs (98 to 100 atoms): 4,262 to 6,607 s each on 16 vCPUs (AMD EPYC)."]}